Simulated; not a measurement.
{"formula": "In2TeS2", "space_group": "I4_1md", "property": "phonon spectrum", "method": {"name": "harmonic phonons by finite displacements in r²SCAN+rVV10", "program": "The DFT code for the forces and phonopy 4.13 for the dynamical matrices, with our own scripts for the force constants, their interpolation and the sums", "known_error": "In our tests of r²SCAN on insulators without moments, the highest optical frequency at Γ, without any longitudinal shift, was typically 1.3% from the measured one (91 crystals) and the entropy at 298 K 1.2% (62), with nine in ten within about 6 and 4%, but one soft polar mode was 30% too low. Those tests had phonopy's usual interpolation, and not this one, which hasn't been tested against measurement. It's least sure for the softest sound waves, which it can make too stiff or too soft, and so for the displacements, above all in layers, chains or molecules."}, "notes": ["The force constants are from frozen waves at 4 distinct wavevectors, on a superlattice that is at least 15 Å across.", "The LO–TO splitting is from Born charges and ε∞ found by perturbation theory with r²SCAN.", "The sums over the modes are given whether or not the crystal survives to each temperature, and leave out anharmonicity and thermal expansion.", "An instability between the calculated wavevectors could be missed, as could a weak one to a uniform strain.", "The Debye temperature is that of a Debye spectrum with the same mean frequency, and can lie far from the usual one, which rests on the sound waves.", "Wavevectors q are in the reciprocal axes of the conventional cell.", "The values leave out spin–orbit coupling.", "The remaining notes are on the crystal's structure and ground state.", "The gap in r²SCAN+rVV10 is typically 20 to 30% too narrow, by our tests."], "structure": {"cell": {"a": 7.53, "c": 10.926}, "sites": [["In", "8b", 0, 0.2286, 0], ["Te", "4a", 0, 0, 0.5843], ["S", "8b", 0, 0.2555, 0.2255]], "relaxed_in": "r²SCAN+rVV10", "starting_structure": "a calculated one, made by putting other elements into a structure from the Materials Project or the Crystallography Open Database and relaxing it with the learned potential PET-OMat"}, "values": {"has_imaginary_modes": false, "highest_frequency_cm-1": 349, "optical_frequencies_at_gamma_cm-1": [30, 41, 41, 43, 43, 64, 78, 84, 84, 99, 150, 171, 171, 177, 182, 230, 242, 242, 256, 277, 277, 290, 291, 303, 306, 306, 349], "frequencies_at_zone_boundary_cm-1": {"q = (1/2, 0, 1/2)": [22, 26, 31, 37, 40, 45, 59, 61, 66, 69, 86, 90, 111, 134, 170, 170, 180, 182, 233, 246, 251, 261, 276, 277, 289, 300, 304, 305, 326, 344], "q = (1/2, 1/2, 0)": [22, 22, 37, 37, 50, 50, 61, 61, 67, 67, 91, 91, 117, 117, 168, 168, 180, 180, 238, 238, 263, 263, 280, 280, 292, 292, 303, 303, 335, 335], "q = (0, 0, 1)": [23, 23, 40, 40, 54, 54, 55, 55, 64, 64, 86, 86, 133, 133, 170, 170, 180, 180, 244, 244, 248, 248, 277, 277, 295, 295, 304, 304, 337, 337]}, "dispersion_cm-1": {"(ζ, 0, 0)": {"ζ = 0": [0, 0, 0, 30, 41, 42, 43, 45, 64, 78, 84, 84, 99, 150, 171, 175, 177, 182, 230, 242, 256, 267, 277, 290, 291, 292, 303, 306, 306, 349], "ζ = 1/2*": [27, 31, 34, 36, 46, 47, 54, 57, 66, 70, 86, 90, 108, 135, 169, 170, 180, 182, 236, 243, 252, 264, 277, 280, 293, 295, 300, 305, 323, 344], "ζ = 1": [23, 23, 40, 40, 54, 54, 55, 55, 64, 64, 86, 86, 133, 133, 170, 170, 180, 180, 244, 244, 248, 248, 277, 277, 295, 295, 304, 304, 337, 337]}, "(ζ, ζ, 0)": {"ζ = 0": [0, 0, 0, 30, 41, 42, 43, 45, 64, 78, 84, 84, 99, 150, 171, 175, 177, 182, 230, 242, 256, 267, 277, 290, 291, 292, 303, 306, 306, 349], "ζ = 1/4*": [19, 25, 31, 38, 43, 44, 47, 57, 65, 73, 86, 90, 100, 139, 168, 175, 178, 180, 233, 244, 256, 266, 278, 286, 289, 293, 301, 306, 317, 346], "ζ = 1/2": [22, 22, 37, 37, 50, 50, 61, 61, 67, 67, 91, 91, 117, 117, 168, 168, 180, 180, 238, 238, 263, 263, 280, 280, 292, 292, 303, 303, 335, 335]}, "(0, 0, ζ)": {"ζ = 0": [0, 0, 0, 30, 41, 41, 43, 43, 64, 78, 84, 84, 103, 150, 171, 171, 177, 182, 230, 242, 242, 256, 277, 277, 290, 302, 306, 306, 324, 349], "ζ = 1/2*": [20, 20, 40, 40, 40, 44, 49, 49, 60, 75, 85, 85, 113, 146, 170, 170, 178, 182, 234, 246, 246, 252, 276, 276, 290, 301, 305, 305, 326, 347], "ζ = 1": [23, 23, 40, 40, 54, 54, 55, 55, 64, 64, 86, 86, 133, 133, 170, 170, 180, 180, 244, 244, 248, 248, 277, 277, 295, 295, 304, 304, 337, 337]}}, "density_of_states": {"bin_width_cm-1": 20, "percent_of_modes": [1, 13, 12, 8, 7, 3, 3, 1, 10, 3, 0, 3, 8, 8, 7, 8, 4, 3]}, "mean_frequency_cm-1": 166, "mean_frequency_by_element_cm-1": {"In": 122, "Te": 87, "S": 251}, "debye_temperature_of_the_mean_frequency_K": 319, "widest_gap_cm-1": 48, "branch_groups": [{"branches": 10, "range_cm-1": [0, 77], "kinetic_energy_percent": {"In": 52, "Te": 38, "S": 10}}, {"branches": 2, "range_cm-1": [84, 92], "kinetic_energy_percent": {"In": 77, "S": 16}}, {"branches": 2, "range_cm-1": [99, 150], "kinetic_energy_percent": {"In": 73, "S": 15, "Te": 12}}, {"branches": 4, "range_cm-1": [167, 182], "kinetic_energy_percent": {"Te": 46, "In": 42, "S": 12}}, {"branches": 4, "range_cm-1": [230, 267], "kinetic_energy_percent": {"S": 83, "In": 17}}, {"branches": 8, "range_cm-1": [275, 349], "kinetic_energy_percent": {"S": 82, "In": 18}}], "zero_point_energy_meV_per_atom": 31.0, "vibrational_free_energy_meV_per_atom": {"50 K": 29, "100 K": 23, "200 K": -2, "298 K": -37, "600 K": -187, "1000 K": -445}, "vibrational_entropy_J_per_K_mol_atoms": {"50 K": 8.0, "100 K": 16.7, "200 K": 29.7, "298 K": 38.6, "600 K": 55.4, "1000 K": 68.0}, "isochoric_heat_capacity_J_per_K_mol_atoms": {"50 K": 9.6, "100 K": 15.7, "200 K": 21.4, "298 K": 23.2, "600 K": 24.5, "1000 K": 24.8}, "isochoric_specific_heat_at_298_K_J_per_g_K": 0.275, "mean_on_site_force_constant_N_per_m": {"In": 152, "Te": 87, "S": 132}, "rms_displacement_along_one_axis_at_298_K_Å": {"In": 0.14, "Te": 0.173, "S": 0.135}, "rms_displacement_along_one_axis_at_0_K_Å": {"In": 0.045, "Te": 0.051, "S": 0.055}, "rms_displacement_by_axis_at_298_K_Å": {"In": {"c": 0.135, "perpendicular to c": 0.143}, "Te": {"c": 0.141, "perpendicular to c": 0.187}, "S": {"c": 0.13, "perpendicular to c": 0.137}}}, "ground_state": {"method": "r²SCAN+rVV10", "program": "dft", "energy_above_hull_meV_per_atom": 35, "magnetic_order": "none"}, "notes_on_the_results": {"notes": ["For the interpolation, each force constant, apart from the dipoles' part, which is summed by Ewald's method, is shared among its pair's periodic images, with weights that fall as the seventh power of their distance, and the shares are then adjusted to meet Born and Huang's conditions of rotational invariance and zero stress. That leaves the modes at the superlattice's own wavevectors as they were calculated.", "The optical frequencies at Γ are without the shift of the longitudinal modes, which takes none above the highest.", "The zone's boundary is listed only where a wave doubles the cell. The softest mode there has 54% of its kinetic energy on In, 32% on Te and 14% on S, and moves the atoms mostly perpendicular to c.", "The dispersion's lines are in the reciprocal axes of the conventional cell, and run from Γ up to the wave that doubles the primitive cell. A point with * is interpolated, which is least sure for the lowest branches, and can make a real mode imaginary, or an imaginary one real. At ζ = 0 the longitudinal modes have their shift for that direction."]}, "run_times": {"this_property": ["r²SCAN+rVV10 single point, 11 runs (10 atoms, 4×4×4 k-mesh): 14 to 30 s each on 4 vCPUs (AMD EPYC), summing to 4.7 min.", "r²SCAN+rVV10 single point, 31 runs (20 atoms, 32 k-points): 11 to 18 s each on 16 vCPUs (AMD EPYC), summing to 7.7 min.", "r²SCAN DFPT permittivity and Born charges with their ground state (10 atoms, 75 k-points, further k-points of its own for the field's response): 21 s on 16 vCPUs (AMD EPYC).", "phonopy, phonon spectrum and thermal properties from given force constants (10 atoms): 4 s on 4 vCPUs (AMD EPYC).", "phonopy, phonon spectrum and thermal properties from given force constants (10 atoms): 13 s on 1 vCPU (Intel Xeon).", "phonopy, phonon density of states from given force constants (10 atoms): 5 s on 1 vCPU (Intel Xeon).", "phonopy, phonon dispersion from given force constants (10 atoms): 1 s on 1 vCPU (Intel Xeon).", "Together these used 2.5 vCPU-hours."]}}